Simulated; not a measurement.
{"formula": "Sr2HCl2F", "space_group": "P-4m2", "property": "relaxed structure and formation energy", "method": {"name": "r²SCAN", "program": "dft", "known_error": "On oxides and halides in our tests, it missed measured formation enthalpies by 0.07 eV per atom and volumes by 1% on average. Its competing phases and elements may have used any of our builds. Put on one zero, their energies agreed within 0.13 meV per atom in nine of ten, but about one magnetic run in fifty ended in another state."}, "notes": ["A learned potential took the relaxation's first steps, and DFT finished it. No distortion of lower symmetry was looked for, except any that an order of spins or orbitals brings, so the crystal may be unstable against one.", "The hull is built from a list of measured and predicted phases of these elements, in the same method. Most of those were relaxed by a learned potential and then loosely by DFT, which in a few left the potential's cell as it was.", "Our list of phases has no other structure of this formula, so none was compared.", "The gap of a halide in r²SCAN is typically 25 to 35% too narrow, by our tests."], "structure": {"cell": {"a": 4.119, "c": 6.955}, "sites": [["Sr", "2g", 0, 0.5, 0.2002], ["H", "1a", 0, 0, 0], ["Cl", "2g", 0, 0.5, 0.6472], ["F", "1b", 0.5, 0.5, 0]], "relaxed_in": "r²SCAN", "before_relaxation": {"source": "a calculated one from the Open Quantum Materials Database", "space_group": "P-4m2", "cell": {"a": 4.108, "c": 6.941}, "sites": [["Sr", "2g", 0, 0.5, 0.2011], ["H", "1a", 0, 0, 0], ["Cl", "2g", 0, 0.5, 0.6454], ["F", "1b", 0.5, 0.5, 0]]}}, "values": {"formation_energy_eV_per_atom": -2.712, "energy_above_hull_meV_per_atom": 3, "cohesive_energy_eV_per_atom": 4.28, "band_gap_eV": 4.91, "gap_is_direct": true, "least_direct_gap_eV": 4.91, "density_g_per_cm3": 3.74, "volume_Å3_per_atom": 19.67, "magnetic_order": "none", "dimensions_of_bonding": 3, "is_polar": false, "nearest_neighbours_Å": {"Sr–F": 2.49, "Sr–H": 2.49, "Sr–Cl": 3.1}, "neighbours": {"Sr": "2 H at 2.49 Å, 2 F at 2.49 Å (F–Sr–F 112°) and 5 Cl (4 at 3.10 and 1 at 3.11 Å) [1 more Cl at 3.85 Å]", "H": "4 Sr at 2.49 Å", "Cl": "5 Sr (4 at 3.10 and 1 at 3.11 Å)", "F": "4 Sr at 2.49 Å"}, "lowest_mixture_of_other_formulas": [{"formula": "SrClF", "space_group": "P4/nmm", "share_of_atoms": 0.5, "formation_energy_eV_per_atom": -3.609, "structure_is_from": "the Materials Project"}, {"formula": "SrHCl", "space_group": "P4/nmm", "share_of_atoms": 0.5, "formation_energy_eV_per_atom": -1.821, "structure_is_from": "the Materials Project"}], "energy_above_that_mixture_meV_per_atom": 3}, "notes_on_the_results": {"notes": ["Through its 2 H, 5 Cl and 2 F, Sr shares faces with 4 Sr, edges with 8 Sr, and corners with 4 Sr.", "The formation energy is relative to fcc Sr (ferromagnetic in r²SCAN, unlike the real metal; the moments lower that metal by about 8 meV per Sr atom), H₂ molecules, Cl₂ molecules and F₂ molecules.", "No moments survive from a start with parallel spins.", "The band gap is direct, at Z. The valence bands are as high at X, to within 0.01 eV."]}, "run_times": {"relaxation_and_ground_state": ["The learned potential PET-MAD, first guess at the structure, which DFT may not use (6 atoms): 13 s on 4 vCPUs (AMD EPYC).", "r²SCAN single point, 2 runs (6 atoms): 14 s (72 k-points, spin-polarised) and 18 s (384 k-points) on 4 vCPUs (Intel Xeon).", "r²SCAN relaxation (6 atoms, 72 k-points, 6 steps): 17 s on 4 vCPUs (Intel Xeon).", "r²SCAN single point with band energies, 2 runs (6 atoms, 72 k-points): 11 s (bands at 14 k-points) and 24 s (bands at 67 k-points) on 4 vCPUs (Intel Xeon).", "Together these used 6.5 vCPU-minutes."]}}